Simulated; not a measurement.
{"formula": "NbFeB3", "space_group": "Cmcm", "property": "magnetic moments under pressure", "method": {"name": "r²SCAN, from cells of slightly less and more volume with the shape and atoms relaxed, at 0 K", "program": "dft", "known_error": "In our tests of r²SCAN on three strongly magnetic metals, the net moment's fall with pressure was within 12% of the measured one in two of them, but three times too small in YFe₂, and in 29 crystals whose d ln m/d ln V was 1 or more, another meta-GGA found no magnetic order in half, and typically differed by a factor of two in the rest."}, "notes": ["The remaining notes are on the crystal's structure and ground state.", "r²SCAN puts the magnetic metals Cr, Fe and Co too low in energy beside many of their compounds, so one that has been made can seem unstable, most of all where that element is among its competing phases.", "r²SCAN can give a metal moments that are too large, or that the real one lacks, and can choose the wrong order."], "caution": "The crystal's structure or ground state is in some doubt; see the notes after the results.", "values": {"log_moment_slope_with_log_volume": 3.39, "hydrostatic_bulk_modulus_GPa": 253}, "structure": {"cell": {"a": 3.232, "b": 18.007, "c": 3.032}, "sites": [["Nb", "4c", 0, 0.0756, 0.25], ["Fe", "4c", 0, 0.7959, 0.25], ["B", "4c", 0, 0.3721, 0.25], ["B", "4c", 0, 0.4745, 0.25], ["B", "4c", 0, 0.6806, 0.25]], "relaxed_in": "r²SCAN", "starting_structure": "a calculated one, made by putting other elements into a structure from the Materials Project or the Crystallography Open Database and relaxing it with the learned potential PET-OMat"}, "ground_state": {"method": "r²SCAN", "program": "dft", "energy_above_hull_meV_per_atom": 24, "magnetic_order": "antiferromagnetic"}, "notes_on_the_results": {"notes": ["With 2% less and more volume (steps of 0.02 in ln V), and the shape and atoms relaxed, in the same magnetic order, the pressure changes by +5.30 and −4.80 GPa, which is a bulk modulus of 253 GPa. Each 1% of volume changes a by 0.37%, b by 0.34% and c by 0.29%.", "The integral of the spin density's size, which is 0.44 μB per atom, changes by −6.81% when squeezed and by +6.77% when stretched, so d ln m/d ln V is 3.39.", "The remaining notes are on the crystal's structure and ground state.", "A non-collinear magnetic order, of which none was calculated, is likely to be lower.", "In its magnetic order, a distortion shifts atoms by up to 0.02 Å, which is averaged out in the structure that is given."]}, "run_times": {"this_property": ["r²SCAN relaxation in a fixed cell, 7 runs (20 atoms, 480 k-points, spin-polarised): from 26 s (3 steps) to 52 s (4 steps) on 16 vCPUs (AMD EPYC), summing to 4.9 min."]}}